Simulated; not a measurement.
{"series": "Interstitial B at the dislocations of Ge", "what_changes": "the dislocation", "about": "These values are gathered from the members' own records, and the series may have further members that aren't given here. A pair of members is compared in the methods that have both. The methods disagree on it if two put it in opposite orders, each by more than any stated margin, and it's otherwise too close to tell if one is within that margin. Signs are counted likewise. A percentage is null where the mean size is within the margin. Agreement between methods doesn't show that they're right.", "quantities": [{"quantity": "the binding energy at the best place found, with the Fermi level at mid-gap unless a note says otherwise, in eV (positive for attraction)", "methods_and_checks": ["Plane-wave PAW DFT, on periodic arrays of dislocations 1 to 4 nm apart. r²SCAN relaxed the structures, and the other methods are single points. This kind of calculation missed its small check against measurements. In Si, r²SCAN binds neutral O 44% and neutral B 90% more strongly than measured, and neutral Au 53% more weakly, though measurements average over sites. A weaker check of sites, mostly against images of nitride alloys, passed with 9 of 10: in eight cases in GaN, AlN and diamond (four from one experiment) r²SCAN puts the solute on the observed side of the core, as its size alone would, and in GaN it picks the dislocation that gathers more Al, but not the one that gathers more Mg. Binding energies in other hosts, and the charge levels, are unchecked."], "members": [{"member": "30° Shockley partial", "note": "Its charge is −1 at the core and +1 in the perfect crystal. Its record lists doubts.", "r²SCAN": 1.67, "HSE06": 1.79, "dielectric-dependent r²SCAN hybrid": 1.69}, {"member": "90° Shockley partial (double period)", "note": "Its charge is −1 at the core and +1 in the perfect crystal. Its record lists doubts.", "r²SCAN": 2.44, "HSE06": 2.51, "dielectric-dependent r²SCAN hybrid": 2.48}, {"member": "90° Shockley partial (single period)", "note": "Its charge is −1 at the core and +1 in the perfect crystal. Its record lists doubts.", "r²SCAN": 2.64, "HSE06": 2.69, "dielectric-dependent r²SCAN hybrid": 2.68}, {"member": "Lomer edge dislocation", "note": "Its charge is −1 at the core and +1 in the perfect crystal. Its Fermi level is 12% of the way up the gap. In r²SCAN the clean cell would itself take up charge at that Fermi level, so the neutral line isn't the true reference there. Its record lists other doubts.", "r²SCAN": 2.09, "HSE06": 1.93, "dielectric-dependent r²SCAN hybrid": 1.92}, {"member": "perfect screw dislocation (glide set)", "note": "Its charge is −1 at the core and +1 in the perfect crystal. Its Fermi level is 48% of the way up the gap. In r²SCAN the clean cell would itself take up charge at that Fermi level, so the neutral line isn't the true reference there. Its record lists other doubts.", "r²SCAN": 2.62, "HSE06": 2.75, "dielectric-dependent r²SCAN hybrid": 2.63}], "agreement": {"margin": 0.03, "all methods": {"on_each_member's_sign": {"agree": 5, "disagree": 0}, "on_each_pair's_order": {"agree": 9, "disagree": 1}}, "HSE06 against r²SCAN": {"on_each_member's_sign": {"agree": 5, "disagree": 0}, "on_each_pair's_order": {"agree": 9, "disagree": 0, "too_close_to_tell": 1}, "mean_difference": 0.042, "mean_absolute_difference_as_percent_of_the_mean_size": 4.6, "mean_absolute_difference_in_changes_between_members_as_percent_of_their_mean_size": 26.3}, "dielectric-dependent r²SCAN hybrid against r²SCAN": {"on_each_member's_sign": {"agree": 5, "disagree": 0}, "on_each_pair's_order": {"agree": 9, "disagree": 0, "too_close_to_tell": 1}, "mean_difference": -0.012, "mean_absolute_difference_as_percent_of_the_mean_size": 2.4, "mean_absolute_difference_in_changes_between_members_as_percent_of_their_mean_size": 18.2}}}]}